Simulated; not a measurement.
{"formula": "Sr6Ca2Co5Fe3O24", "space_group": "P1", "property": "magnetic ground state among collinear orders", "method": {"name": "r²SCAN+U (U = 2.3 eV on Co and 2.5 eV on Fe)", "program": "dft", "known_error": "On oxides and halides with a U in our tests, it told rightly whether a magnet has a net moment or is an antiferromagnet in 158 of 184, missed measured ordered moments by 0.3 μB on average, and gave an order to 10 of 11 that really have none. Its competing phases and elements may have used any of our builds. Put on one zero, their energies agreed within 0.13 meV per atom in nine of ten, but about one magnetic run in fifty ended in another state."}, "notes": ["The moments are spins alone, and a site's is that within a sphere whose radius is about 0.4 of its atom's shortest bond.", "A label such as Co2 counts that element's sites, in the structure's order.", "The polarisation is averaged over about 0.1 eV."], "caution": "Some of these results are doubtful; see the notes after them.", "structure": {"cell": {"a": 7.647, "b": 7.648, "c": 7.691, "alpha": 89.98, "beta": 89.94, "gamma": 89.78}, "sites": [["Sr", "1a", 0, 0, 0], ["Sr", "1a", 0.0001, 0.5036, 0.5019], ["Sr", "1a", 0.0072, 0.9963, 0.5029], ["Sr", "1a", 0.495, 0.5101, 0.9995], ["Sr", "1a", 0.5047, 0, 0.5037], ["Sr", "1a", 0.9919, 0.5074, 0.998], ["Ca", "1a", 0.4992, 0.5052, 0.4996], ["Ca", "1a", 0.5, 0.0011, 0.002], ["Co", "1a", 0.2505, 0.253, 0.25], ["Co", "1a", 0.2522, 0.2537, 0.751], ["Co", "1a", 0.2526, 0.7535, 0.7516], ["Co", "1a", 0.7469, 0.7533, 0.7508], ["Co", "1a", 0.7476, 0.2519, 0.751], ["Fe", "1a", 0.2522, 0.7531, 0.2509], ["Fe", "1a", 0.7465, 0.2527, 0.2512], ["Fe", "1a", 0.7479, 0.7534, 0.2511], ["O", "1a", 0.0011, 0.7376, 0.7299], ["O", "1a", 0.0157, 0.2645, 0.2518], ["O", "1a", 0.229, 0.7344, 0.0084], ["O", "1a", 0.2394, 0.9898, 0.7642], ["O", "1a", 0.2398, 0.9974, 0.2336], ["O", "1a", 0.2487, 0.2649, 0.9814], ["O", "1a", 0.2534, 0.243, 0.5201], ["O", "1a", 0.2721, 0.5084, 0.2725], ["O", "1a", 0.2739, 0.5175, 0.7329], ["O", "1a", 0.2746, 0.766, 0.4937], ["O", "1a", 0.4842, 0.2386, 0.2464], ["O", "1a", 0.5, 0.7775, 0.7865], ["O", "1a", 0.5015, 0.7736, 0.2238], ["O", "1a", 0.5149, 0.2388, 0.7561], ["O", "1a", 0.7189, 0.7312, 0.4928], ["O", "1a", 0.7331, 0.5201, 0.7627], ["O", "1a", 0.7363, 0.5018, 0.2342], ["O", "1a", 0.7391, 0.2745, 0.4926], ["O", "1a", 0.7462, 0.2323, 0.0101], ["O", "1a", 0.7613, 0.0044, 0.2716], ["O", "1a", 0.7631, 0.9858, 0.7343], ["O", "1a", 0.7673, 0.7691, 0.0091], ["O", "1a", 0.9822, 0.2631, 0.7495], ["O", "1a", 0.9979, 0.7414, 0.2705]], "relaxed_in": "r²SCAN+U (U = 2.3 eV on Co and 2.5 eV on Fe)", "starting_structure": "a calculated one from the Materials Project"}, "values": {"magnetic_order": "ferromagnetic", "kind_of_order_is_decided_in_this_method": true, "net_moment_μB_per_formula_unit": 27.0, "magnetisation_T": 0.7, "site_moments_μB": {"Co2": 2.51, "Co5": 2.53, "Co3": 2.37, "Co4": 2.3, "Co1": 2.52, "Fe2": 3.45, "Fe1": 3.25, "Fe3": 3.3, "O14": 0.22, "O23": 0.22, "O1": -0.05, "O12": -0.05, "O2": 0.23, "O11": 0.22, "O9": 0.15, "O4": 0.15, "O16": 0.18, "O21": 0.18, "O7": 0.24, "O6": 0.25, "O18": 0.07, "O19": 0.07, "O17": 0.05, "O20": 0.05}, "spin_polarisation_at_fermi_level_percent": 99, "whole_band_gap_of_the_insulating_spin_eV": 0.79, "list_of_orders": [{"order": "parallel spins", "energy_meV_per_magnetic_atom": 0}, {"order": "spins opposed in none of the Co3–Co4 pairs at 3.78 Å, none of the Co2–Co5 pairs at 3.79 Å, none of the Fe1–Fe3 pairs at 3.79 Å, none of the Co4–Co5 pairs at 3.81 Å, half of the Fe2–Fe3 pairs at 3.82 Å, none of the Co3–Fe1 pairs at 3.85 Å and none of the Co1–Fe2 pairs at 3.85 Å", "energy_meV_per_magnetic_atom": 23}, {"order": "spins opposed in none of the Co3–Co4 pairs at 3.78 Å, none of the Co2–Co5 pairs at 3.79 Å, none of the Fe1–Fe3 pairs at 3.79 Å, none of the Co4–Co5 pairs at 3.81 Å, none of the Fe2–Fe3 pairs at 3.82 Å, none of the Co3–Fe1 pairs at 3.85 Å and all of the Co1–Fe2 pairs at 3.85 Å", "energy_meV_per_magnetic_atom": 24}, {"order": "Co opposed to Fe (spins opposed in none of the Co3–Co4 pairs at 3.78 Å, none of the Co2–Co5 pairs at 3.79 Å, none of the Fe1–Fe3 pairs at 3.79 Å, none of the Co4–Co5 pairs at 3.81 Å, none of the Fe2–Fe3 pairs at 3.82 Å, all of the Co3–Fe1 pairs at 3.85 Å and all of the Co1–Fe2 pairs at 3.85 Å)", "energy_meV_per_magnetic_atom": 111}, {"order": "spins opposed in all of the Co3–Co4 pairs at 3.78 Å, all of the Co2–Co5 pairs at 3.79 Å, all of the Fe1–Fe3 pairs at 3.79 Å, all of the Co4–Co5 pairs at 3.81 Å, all of the Fe2–Fe3 pairs at 3.82 Å, all of the Co3–Fe1 pairs at 3.85 Å and all of the Co1–Fe2 pairs at 3.85 Å", "energy_meV_per_magnetic_atom": 270}]}, "ground_state": {"method": "r²SCAN+U", "program": "dft", "energy_above_hull_meV_per_atom": 59}, "notes_on_the_results": {"notes": ["By their coarse meshes of k-points, the list's energies can be several meV off.", "The crystal's relaxation began in space group P2 with 40 atoms in the primitive cell, and didn't keep that symmetry.", "The pairs that O bridges at over 140° are Co–O–Co at 3.78 to 3.87 Å (160 to 175°); Fe–O–Fe at 3.79 to 3.86 Å (164 to 171°); and Co–O–Fe at 3.79 to 3.85 Å (164 to 175°).", "This is the lowest state found from 48 collinear starts. The list's distances and energies, per Co or Fe atom, are from rougher runs with fewer k-points, on the structure relaxed from parallel spins. With the two compared states relaxed and with the full k-points, the best other state lies 19.4 meV per Co or Fe atom higher. The list leaves out further states, from +25 up.", "The electrons with a U may settle in several states, and this is the lowest that a search found in this cell.", "It is a half-metal, with its gap in the minority spin.", "The crystal comes out as a metal with its U, which suits insulators: a U favours moments, and an order of charges or orbitals that would open a gap can be missed."]}}